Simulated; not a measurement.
{"formula": "Sr4Zn2Ga", "space_group": "R-3m", "property": "relaxed structure and formation energy", "method": {"name": "r²SCAN", "program": "dft", "known_error": "On alloys and other crystals with few anions or none in our tests, it missed measured formation enthalpies by 0.05 eV per atom and volumes by 1.5% on average. Its competing phases and elements may have used any of our builds. Put on one zero, their energies agreed within 0.13 meV per atom in nine of ten, but about one magnetic run in fifty ended in another state."}, "notes": ["A learned potential took the relaxation's first steps, and DFT finished it. No distortion of lower symmetry was looked for, except any that an order of spins or orbitals brings, so the crystal may be unstable against one.", "The hull is built from a list of measured and predicted phases of these elements, in the same method. Most of those were relaxed by a learned potential and then loosely by DFT, which in a few left the potential's cell as it was.", "The states at the Fermi level are averaged over about 0.1 eV.", "A label such as Sr1 counts that element's sites, in the structure's order.", "The formation energy is relative to fcc Sr (ferromagnetic in r²SCAN, unlike the real metal; the moments lower that metal by about 8 meV per Sr atom), hcp Zn and α-Ga.", "Our list of phases has no other structure of this formula, so none was compared."], "values": {"formation_energy_eV_per_atom": -0.194, "energy_above_hull_meV_per_atom": 68, "cohesive_energy_eV_per_atom": 2.05, "band_gap_eV": 0.0, "states_at_fermi_level_per_eV_per_atom": 0.74, "unenhanced_sommerfeld_coefficient_mJ_per_K2_per_mol_of_atoms": 1.73, "density_g_per_cm3": 3.88, "volume_Å3_per_atom": 33.7, "magnetic_order": "none", "dimensions_of_bonding": 3, "is_polar": false, "nearest_neighbours_Å": {"Sr–Ga": 3.33, "Sr–Zn": 3.33}, "neighbours": {"Sr1": "1 Ga at 3.33 Å, 4 Zn (3 at 3.35 and 1 at 3.45 Å) and 6 Sr (3 at 3.88 and 3 at 3.95 Å)", "Sr2": "4 Zn (1 at 3.33 and 3 at 3.37 Å), 3 Ga at 3.35 Å and 6 Sr (3 at 3.85 and 3 at 3.88 Å)", "Zn": "8 Sr at 3.33 to 3.45 Å", "Ga": "8 Sr (2 at 3.33 and 6 at 3.35 Å) [cube]"}, "shortest_distances_of_other_pairs_Å": {"Zn–Ga": 3.88}, "lowest_mixture_of_other_formulas": [{"formula": "SrZn", "space_group": "Pnma", "share_of_atoms": 0.571, "formation_energy_eV_per_atom": -0.201, "structure_is_from": "the Materials Project"}, {"formula": "Sr8Ga7", "space_group": "P2_13", "share_of_atoms": 0.306, "formation_energy_eV_per_atom": -0.481, "structure_is_from": "the Materials Project"}, {"formula": "Sr", "share_of_atoms": 0.122}], "energy_above_that_mixture_meV_per_atom": 68}, "structure": {"cell": {"a": 5.493, "c": 27.083}, "sites": [["Sr", "6c", 0, 0, 0.1231], ["Sr", "6c", 0, 0, 0.3737], ["Zn", "6c", 0, 0, 0.2506], ["Ga", "3a", 0, 0, 0]], "relaxed_in": "r²SCAN", "before_relaxation": {"source": "a calculated one from the Alexandria database", "space_group": "R-3m", "cell": {"a": 5.527, "c": 27.231}, "sites": [["Sr", "6c", 0, 0, 0.1231], ["Sr", "6c", 0, 0, 0.3738], ["Zn", "6c", 0, 0, 0.251], ["Ga", "3a", 0, 0, 0]]}}, "notes_on_the_results": {"notes": ["No lower state came from starting with parallel or opposed spins."]}, "run_times": {"relaxation_and_ground_state": ["The learned potential PET-MAD, first guess at the structure, which DFT may not use (7 atoms): 15 s on 4 vCPUs (AMD EPYC).", "r²SCAN single point, 7 runs (7 atoms): from 7 s (200 k-points, light settings) to 22 s (196 k-points, spin-polarised, light settings) on 4 vCPUs (AMD EPYC), summing to 1.7 min.", "r²SCAN single point, 4 runs (14 atoms, spin-polarised, light settings): from 10 s (98 k-points) to 29 s (100 k-points) on 16 vCPUs (AMD EPYC), summing to 68 s.", "r²SCAN relaxation (7 atoms, 196 k-points, 5 steps): 16 s on 4 vCPUs (AMD EPYC).", "r²SCAN single point with band energies (7 atoms, 196 k-points, bands at 98 k-points): 23 s on 4 vCPUs (AMD EPYC).", "Together these used 28 vCPU-minutes."]}}